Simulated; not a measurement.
{"formula": "Al4SbAs3", "space_group": "P-43m", "property": "pair of antisites", "of": {"defect": "As and Sb on each other's sites", "charge": 0}, "method": {"name": "r²SCAN+rVV10 supercell, relaxed in a fixed cell", "program": "dft", "known_error": "It wasn't checked against measurement; in seven tests a larger cell changed it by up to 0.34 eV, and may change it by more where the two atoms aren't neighbours or leave their sites."}, "notes": ["Two nearby atoms of unlike elements, from among Al, As and Sb, were exchanged in a supercell of 64 atoms that repeats every 11.6 Å, and all atoms were relaxed in the fixed cell.", "Only the neutral defect was calculated, though in a crystal with a gap a charged one may cost less.", "The values leave out spin–orbit coupling.", "The remaining notes are on the crystal's structure and ground state.", "Without spin–orbit coupling, a narrow gap in r²SCAN+rVV10 of a compound of Sb, Te, Hg or Tl can be too wide as well as too narrow.", "With spin–orbit coupling a gap in r²SCAN+rVV10 is usually too narrow, so it needn't be nearer the real one than the gap without."], "caution": "Some of these results are doubtful; see the notes after them.", "structure": {"cell": {"a": 5.79}, "sites": [["Al", "4e", 0.2591, 0.2591, 0.2591], ["Sb", "1a", 0, 0, 0], ["As", "3c", 0, 0.5, 0.5]], "relaxed_in": "r²SCAN+rVV10", "starting_structure": "an ordered model of a disordered alloy, made by putting other elements into a structure from the Materials Project or the Crystallography Open Database and relaxing it with the learned potential PET-OMat"}, "values": {"energy_to_exchange_two_nearby_atoms_eV": -0.17}, "ground_state": {"method": "r²SCAN+rVV10", "program": "dft", "energy_above_hull_meV_per_atom": 30, "magnetic_order": "none"}, "notes_on_the_results": {"notes": ["The cheapest pair is As–Sb (4.09 Å), whose exchange takes −0.17 eV. Since that is below zero, the crystal is lower with some atoms exchanged than in this order.", "The mean distance to the atoms that were nearest to each site goes from 2.48 to 2.63 Å with Sb on As's site (4 Al) and from 2.60 to 2.45 Å with As on Sb's site (4 Al).", "The crystal's gap in r²SCAN+rVV10 is 1.06 eV, and the swap leaves no level deep in it, and no free electrons or holes.", "A learned potential (PET-OMat) gave DFT its first guess, and found no other low minimum by pushing the atoms around this pair, leaving aside any in which it goes back. Further pairs were relaxed only with that potential, which puts Al–Sb (2.60 Å) and Al–As (2.48 Å) higher, though it can misrank them."]}, "run_times": {"this_property": ["The learned potential PET-OMat, relaxations of a supercell with an antisite pair (64 atoms, 3 defect positions): 29 s on 16 vCPUs (AMD EPYC).", "r²SCAN+rVV10 relaxation in a fixed cell, 2 runs (64 atoms, 4 k-points, 4 steps): 19 s each on 16 vCPUs (AMD EPYC).", "r²SCAN+rVV10 single point, 3 runs (64 atoms): from 22 s (4 k-points, spin-polarised) to 42 s (3×3×3 k-mesh) on 16 vCPUs (AMD EPYC), summing to 87 s.", "r²SCAN+rVV10 single point (8 atoms, 6×6×6 k-mesh): 8 s on 4 vCPUs (AMD EPYC).", "Together these used 42 vCPU-minutes.", "Its runs, timed or not, include those on the perfect crystal."]}}